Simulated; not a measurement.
{"formula": "ScHfPd2", "space_group": "Fm-3m", "property": "Bader charges", "method": {"name": "r²SCAN, with Bader's analysis of the density", "program": "our DFT code", "known_error": "In our tests on over 100 crystals, our DFT code's and VASP's mean charges of an element differed by 0.01 e in the median, and by about 0.3 e at most, in perchlorates, where our DFT code's match a calculation with all the electrons."}, "notes": ["A Bader charge is not an oxidation state: in a salt it's usually smaller, and in an alloy it also counts how the atoms share the space.", "Our own script averages the atoms' charges, and gives any maximum of the density on a bond between two like atoms of a non-metal or metalloid to those atoms.", "Electrons between the atoms, as in an electride, count as an atom's unless the density has a maximum there.", "The values leave out spin–orbit coupling."], "structure": {"cell": {"a": 6.606}, "sites": [["Sc", "4a", 0, 0, 0], ["Hf", "4b", 0.5, 0.5, 0.5], ["Pd", "8c", 0.25, 0.25, 0.25]], "relaxed_in": "r²SCAN", "starting_structure": "a calculated one from the Alexandria database"}, "values": {"mean_charges_e": {"Sc": 1.61, "Hf": 1.6, "Pd": -1.6}, "mean_basin_volumes_Å3": {"Sc": 10.6, "Hf": 14.6, "Pd": 23.4}}, "ground_state": {"method": "r²SCAN", "program": "our DFT code", "energy_above_hull_meV_per_atom": 51, "magnetic_order": "none"}, "run_times": {"this_property": ["Our DFT code, r²SCAN single point with Bader charges (4 atoms, 14×14×14 k-mesh): 12 s on 4 vCPUs (Intel Xeon)."]}}